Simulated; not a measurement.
{"formula": "Ga3AlSb4", "space_group": "P-43m", "property": "infrared spectrum", "method": {"name": "r²SCAN+rVV10, from the harmonic vibrations at Γ and the Born charges, with the response to a field in r²SCAN", "program": "dft", "known_error": "In our tests of r²SCAN on 200 measured infrared and Raman lines of 41 crystals, half of the frequencies were within 1.6% and nine in ten within 7%, soft ones worst, but no intensity was compared with a measurement."}, "notes": ["By symmetry, the optical modes are A1 + E, seen in Raman spectra alone; 4T2, seen in both Raman and infrared spectra; and 2T1, seen in neither.", "The lines are at their harmonic, transverse frequencies. Stability away from Γ wasn't calculated. Intensities are areas, averaged over directions and for a mole of the formula as it's written. A relative one has the largest as 100, and is null where symmetry forbids the line. Only the main shares of the kinetic energy are given. A line with no motion named may still stretch bonds.", "The values leave out spin–orbit coupling.", "The remaining notes are on the crystal's structure and ground state.", "Without spin–orbit coupling, a narrow gap in r²SCAN+rVV10 of a compound of Sb, Te, Hg or Tl can be too wide as well as too narrow.", "With spin–orbit coupling a gap in r²SCAN+rVV10 is usually too narrow, so it needn't be nearer the real one than the gap without."], "structure": {"cell": {"a": 6.119}, "sites": [["Ga", "3c", 0, 0.5, 0.5], ["Al", "1a", 0, 0, 0], ["Sb", "4e", 0.2507, 0.2507, 0.2507]], "relaxed_in": "r²SCAN+rVV10", "starting_structure": "an ordered model of a disordered alloy, made by putting other elements into a structure from the Materials Project or the Crystallography Open Database and relaxing it with the learned potential PET-OMat"}, "values": {"infrared_active_lines": 4, "strongest_line_cm-1": 220, "its_intensity_km_per_mol": 566, "total_intensity_km_per_mol": 968, "highest_polar_longitudinal_frequency_cm-1": 324, "lines": [{"frequency_cm-1": 56, "symmetry": "T1", "relative_intensity": null, "raman_active": false, "kinetic_energy": "Sb 58%, Ga 42%"}, {"frequency_cm-1": 63, "symmetry": "T2", "relative_intensity": 0, "raman_active": true, "kinetic_energy": "Sb 69%, Ga 21%"}, {"frequency_cm-1": 159, "symmetry": "E", "relative_intensity": null, "raman_active": true, "kinetic_energy": "Sb 100%"}, {"frequency_cm-1": 163, "symmetry": "A1", "relative_intensity": null, "raman_active": true, "kinetic_energy": "Sb 100%"}, {"frequency_cm-1": 207, "symmetry": "T1", "relative_intensity": null, "raman_active": false, "kinetic_energy": "Ga 58%, Sb 42%", "motion": "stretches Ga–Sb"}, {"frequency_cm-1": 208, "symmetry": "T2", "relative_intensity": 1, "raman_active": true, "kinetic_energy": "Ga 79%, Sb 21%", "motion": "stretches Ga–Sb"}, {"frequency_cm-1": 220, "symmetry": "T2", "relative_intensity": 100, "raman_active": true, "kinetic_energy": "Ga 69%, Sb 30%", "motion": "stretches Ga–Sb"}, {"frequency_cm-1": 320, "symmetry": "T2", "relative_intensity": 70, "raman_active": true, "kinetic_energy": "Al 86%", "motion": "stretches Al–Sb"}]}, "ground_state": {"method": "r²SCAN+rVV10", "program": "dft", "energy_above_hull_meV_per_atom": 2, "magnetic_order": "none"}, "notes_on_the_results": {"notes": ["The Born charges, as means over directions and each element's atoms, are 1.80 for Ga, 1.57 for Al and −1.74 for Sb. A flat surface's strongest phonon polariton, at which the permittivity is −1, lies at 226 cm⁻¹."]}, "run_times": {"this_property": ["r²SCAN+rVV10 finite-difference Γ-point phonons with their ground state (8 atoms, 256 k-points): 52 s on 16 vCPUs (AMD EPYC).", "r²SCAN DFPT permittivity and Born charges with their ground state (8 atoms, 256 k-points, 256-point k-mesh for the density and further k-points of its own for the field's response): 25 s on 16 vCPUs (AMD EPYC).", "Together these used 21 vCPU-minutes."]}}